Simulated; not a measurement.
{"formula": "KTlMg2F6", "space_group": "P4/mmm", "property": "relaxed structure and formation energy", "method": {"name": "r²SCAN", "program": "our DFT code", "known_error": "On oxides and halides in our tests, it missed measured formation enthalpies by 0.07 eV per atom and volumes by 1% on average. Its competing phases and elements may have used any of our builds. Put on one zero, their energies agreed within 0.13 meV per atom in nine of ten, but about one magnetic run in fifty ended in another state."}, "notes": ["A learned potential took the relaxation's first steps, and DFT finished it. No distortion of lower symmetry was looked for, except any that an order of spins or orbitals brings, so the crystal may be unstable against one.", "The values with spin–orbit coupling rest on a further run, with no atom moved. All the others leave it out. In our tests on six compounds, our DFT code and VASP differed by 0.01 eV per atom on average in the coupling's effect on the formation energy.", "The hull is built from a list of measured and predicted phases of these elements, in the same method. Most of those were relaxed by a learned potential and then loosely by DFT, which in a few left the potential's cell as it was.", "Without spin–orbit coupling, which lowers free atoms of Tl, Pb, Bi and Po, the cohesive energy is too high.", "A label such as F1 counts that element's sites, in the structure's order.", "The formation energy is relative to bcc K, hcp Tl, hcp Mg and F₂ molecules.", "Our list of phases has no other structure of this formula, so none was compared.", "Without spin–orbit coupling, the gap in r²SCAN of a halide of Tl or Pb is typically about 10% too narrow.", "With spin–orbit coupling a gap in r²SCAN is usually too narrow, so it needn't be nearer the real one than the gap without."], "values": {"formation_energy_eV_per_atom": -3.323, "energy_above_hull_meV_per_atom": 0, "cohesive_energy_eV_per_atom": 4.49, "band_gap_eV": 5.19, "gap_is_direct": true, "least_direct_gap_eV": 5.19, "density_g_per_cm3": 5.15, "volume_Å3_per_atom": 13.1, "magnetic_order": "none", "formation_energy_with_spin_orbit_eV_per_atom": -3.303, "band_gap_with_spin_orbit_eV": 4.86, "least_direct_gap_with_spin_orbit_eV": 4.86, "dimensions_of_bonding": 3, "is_polar": false, "nearest_neighbours_Å": {"Mg–F": 1.99, "K–F": 2.8, "Tl–F": 2.85}, "neighbours": {"K": "12 F (8 at 2.80 and 4 at 2.85 Å) [KF₁₂ cuboctahedron]", "Tl": "12 F (4 at 2.85 and 8 at 2.90 Å) [TlF₁₂ cuboctahedron]", "Mg": "6 F (1 at 1.99, 4 at 2.02 and 1 at 2.05 Å) [MgF₆ octahedron]", "F1": "2 Mg at 1.99 Å (180° apart) and 4 K at 2.85 Å", "F2": "2 Mg at 2.05 Å (180° apart) and 4 Tl at 2.85 Å", "F3": "2 Mg at 2.02 Å (178° apart), 2 K at 2.80 Å and 2 Tl at 2.90 Å"}, "shortest_distances_of_other_pairs_Å": {"K–Mg": 3.47, "Tl–Mg": 3.51, "Mg–Mg": 3.97}, "lowest_mixture_of_other_formulas": [{"formula": "KMgF3", "space_group": "Pm-3m", "share_of_atoms": 0.5, "formation_energy_eV_per_atom": -3.577, "structure_is_from": "the Materials Project"}, {"formula": "TlMgF3", "space_group": "Pm-3m", "share_of_atoms": 0.5, "formation_energy_eV_per_atom": -3.069, "structure_is_from": "the Materials Project"}], "energy_above_that_mixture_meV_per_atom": 0}, "structure": {"cell": {"a": 4.03, "c": 8.068}, "sites": [["K", "1a", 0, 0, 0], ["Tl", "1b", 0, 0, 0.5], ["Mg", "2h", 0.5, 0.5, 0.2462], ["F", "1c", 0.5, 0.5, 0], ["F", "1d", 0.5, 0.5, 0.5], ["F", "4i", 0, 0.5, 0.2416]], "relaxed_in": "r²SCAN", "before_relaxation": {"source": "a calculated one, made by putting other elements into a structure from the Materials Project or the Crystallography Open Database and relaxing it with the learned potential PET-OMat", "space_group": "P4/mmm", "cell": {"a": 4.1, "c": 8.192}, "sites": [["K", "1a", 0, 0, 0], ["Tl", "1b", 0, 0, 0.5], ["Mg", "2h", 0.5, 0.5, 0.2464], ["F", "1c", 0.5, 0.5, 0], ["F", "1d", 0.5, 0.5, 0.5], ["F", "4i", 0, 0.5, 0.2418]]}}, "notes_on_the_results": {"notes": ["Through its 12 F, Tl shares faces with 4 Tl and 8 Mg, and corners with 4 Tl. Through its 6 F, Mg shares faces with 4 Tl, and corners with 6 Mg (Mg–F–Mg 178 to 180°). That count leaves out K.", "No moments survive from a start with parallel spins.", "The band gap is direct, at X. The valence bands are as high at R, to within 0.01 eV."]}, "run_times": {"relaxation_and_ground_state": ["The learned potential PET-MAD, first guess at the structure, which DFT may not use (10 atoms): 17 s on 4 vCPUs (AMD EPYC).", "Our DFT code, r²SCAN single point, 2 runs (10 atoms): 5 s (75 k-points) and 12 s (64 k-points, spin-polarised) on 4 vCPUs (Intel Xeon).", "Our DFT code, r²SCAN relaxation, 2 runs (10 atoms): 16 s (64 k-points, 6 steps) and 16 s (294 k-points, 2 steps) on 4 vCPUs (Intel Xeon).", "Our DFT code, r²SCAN single point with band energies, 2 runs (10 atoms, 64 k-points): 7 s (bands at 15 k-points) and 13 s (bands at 65 k-points) on 4 vCPUs (Intel Xeon).", "Our DFT code, r²SCAN+SOC single point with band energies (10 atoms, 75 k-points, bands at 11 k-points): 19 s on 4 vCPUs (Intel Xeon).", "Our DFT code, r²SCAN+SOC single point with band energies (10 atoms, 75 k-points, with a search for the band edges over many further k-points): 10 s on 16 vCPUs (Intel Xeon).", "Together these used 9.7 vCPU-minutes."]}}